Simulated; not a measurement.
{"formula": "TbZn2", "space_group": "Imma", "property": "orbital make-up of the electronic states", "method": {"name": "r²SCAN, with Löwdin's projections of the states", "program": "our DFT code", "known_error": "In our tests on 61 crystals, our DFT code and VASP agreed within 0.05 eV on a centre and 1 point on a share nine times in ten, but another choice of orbitals often changes a share by 10 to 60% of itself, and typically moves a centre by 0.1 eV, or by 0.3 for an early metal's d and 0.7 for a metal's p."}, "notes": ["Our DFT code projects the states on free atoms' orbitals, made orthogonal by Löwdin's method, and our own script averages over energy, so counts and shares are approximate.", "A shell's centre is the mean energy of the middle 80% of its filled states, over all its element's atoms, and its marks are the means around their 10% and 90% points. Its count includes its share of the bonds, so a formally empty shell has one too.", "In our tests against measurement (in arXiv:1505.05245 and arXiv:2007.11150), r²SCAN put the d states of Zn and Cd 1.6 to 3.2 eV too high.", "Energies are from the Fermi level, and states are counted down to −17 eV. A shell may have gaps between its marks, so its centre is a mean and needn't be a level. Weight in a distant band can pull a mark far out, and the centre too.", "Densities of states are of both spins, and are converged to about 5%, except beside narrow peaks and in dips. Those at the Fermi level are averaged over about 0.1 eV, so beside a steep edge they take in its tail.", "The rest of the states lies in shells that aren't named, such as most elements' outer s, or in no orbital, as between the atoms. Most metals' empty p shells aren't projected on, so their neighbours' counts and shares take in part of that weight.", "The d shell of Tb is wide enough to take in part of the neighbours' states, so its weight in the filled states and at the Fermi level can be too high.", "The remaining notes are on the crystal's structure and ground state.", "Tb is calculated as trivalent, with its 4f electrons held in the core, so their moment and levels are left out. Its PAW file is pslibrary's, regenerated with an added f projector that was set by agreement with VASP."], "caution": "The crystal's structure or ground state is in some doubt; see the notes after the results.", "values": {"filled_shells": {"Tb 5d": {"electrons_per_atom": 2.7, "centre_eV": -1.89, "lower_mark_eV": -5.7, "upper_mark_eV": -0.2}, "Zn 3d": {"electrons_per_atom": 9.9, "centre_eV": -7.22, "lower_mark_eV": -7.6, "upper_mark_eV": -6.8}}, "states_at_the_fermi_level_per_eV_per_atom": 0.57, "mean_states_per_eV_per_atom_in_ranges_from_the_fermi_level": {"−1.5 to 0 eV": 0.61, "−0.3 to 0 eV": 0.76, "0 to 0.3 eV": 0.52, "0 to 1.5 eV": 0.49}, "shares_at_the_fermi_level_percent": {"Tb 5d": 64, "Zn 3d": 1, "the rest": 34}, "states_at_the_fermi_level_per_eV_per_atom_of_its_element": {"Tb 5d": 1.11, "Zn 3d": 0.012}}, "structure": {"cell": {"a": 4.442, "b": 7.115, "c": 7.497}, "sites": [["Tb", "4e", 0, 0.25, 0.0292], ["Zn", "8h", 0, 0.0446, 0.6659]], "relaxed_in": "r²SCAN", "starting_structure": "a measured one from the Crystallography Open Database"}, "ground_state": {"method": "r²SCAN", "program": "our DFT code", "energy_above_hull_meV_per_atom": 0, "magnetic_order_without_4f_moments": "none"}, "notes_on_the_results": {"notes": ["Within 1.5 eV of the Fermi level the density of states, per eV and atom and averaged over about 0.1 eV, is highest (0.82) at −0.20 eV. It stays above half of that from −1.38 to +1.03 eV. Within 1.5 eV of the Fermi level it is lowest (0.29) at +1.35 eV.", "The remaining notes are on the crystal's structure and ground state.", "Learned potentials relaxed some other structures of this formula and put them higher, and DFT didn't calculate them, so one may still be lower."]}, "run_times": {"this_property": ["Our DFT code, r²SCAN single point with density of states (6 atoms, 9×9×9 k-mesh, 17×17×17 k-mesh for the density of states): 21 s on 16 vCPUs (AMD EPYC)."]}}